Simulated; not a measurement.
{"formula": "Rb2TiSi6O15", "space_group": "Cc", "property": "Bader charges", "method": {"name": "r²SCAN, with Bader's analysis of the density", "program": "our DFT code", "known_error": "In our tests on over 100 crystals, our DFT code's and VASP's mean charges of an element differed by 0.01 e in the median, and by about 0.3 e at most, in perchlorates, where our DFT code's match a calculation with all the electrons."}, "notes": ["Sites are numbered by element in the order of the structure's list, and are given only where an element's atoms differ by 0.05 e or more.", "A Bader charge is not an oxidation state: in a salt it's usually smaller, and in an alloy it also counts how the atoms share the space.", "Our own script averages the atoms' charges, and gives any maximum of the density on a bond between two like atoms of a non-metal or metalloid to those atoms.", "The remaining notes are on the crystal's structure and ground state.", "In a wide-gap oxide of Ti, V, Nb, Ta, Mo or W, the gap in r²SCAN is typically 0 to 15% below the measured edge of absorption, by our tests."], "structure": {"cell": {"a": 12.765, "b": 7.346, "c": 15.123, "beta": 105.09}, "sites": [["Rb", "4a", 0, 0.1237, 0], ["Rb", "4a", 0.0167, 0.3682, 0.3319], ["Ti", "4a", 0.283, 0.2601, 0.9274], ["Si", "4a", 0.0578, 0.1787, 0.7673], ["Si", "4a", 0.2222, 0.4315, 0.5615], ["Si", "4a", 0.2359, 0.0743, 0.2778], ["Si", "4a", 0.2871, 0.0278, 0.5906], ["Si", "4a", 0.3242, 0.4488, 0.2665], ["Si", "4a", 0.4962, 0.1022, 0.0775], ["O", "4a", 0.0443, 0.3012, 0.6762], ["O", "4a", 0.0971, 0.4997, 0.5501], ["O", "4a", 0.1057, 0.0214, 0.2498], ["O", "4a", 0.1343, 0.2765, 0.8545], ["O", "4a", 0.2164, 0.2096, 0.556], ["O", "4a", 0.2374, 0.1405, 0.027], ["O", "4a", 0.2364, 0.2968, 0.2808], ["O", "4a", 0.2694, 0.4937, 0.9811], ["O", "4a", 0.2897, 0.0074, 0.1972], ["O", "4a", 0.2975, 0.4886, 0.6608], ["O", "4a", 0.2981, 0.02, 0.8716], ["O", "4a", 0.3355, 0.3819, 0.8336], ["O", "4a", 0.4148, 0.0625, 0.5914], ["O", "4a", 0.4369, 0.2398, 0.9991], ["O", "4a", 0.441, 0.3445, 0.2892]], "relaxed_in": "r²SCAN", "starting_structure": "a measured one from the Crystallography Open Database"}, "values": {"mean_charges_e": {"Rb": 0.91, "Ti": 2.46, "Si": 3.34, "O": -1.62}, "charges_of_unlike_sites_e": {"O1": -1.7, "O2": -1.69, "O3": -1.69, "O4": -1.51, "O5": -1.69, "O6": -1.52, "O7": -1.69, "O8": -1.5, "O9": -1.7, "O10": -1.7, "O11": -1.53, "O12": -1.51, "O13": -1.69, "O14": -1.53, "O15": -1.7}, "mean_basin_volumes_Å3": {"Rb": 27.6, "Ti": 6.7, "Si": 2.7, "O": 17.3}}, "ground_state": {"method": "r²SCAN", "program": "our DFT code", "energy_above_hull_meV_per_atom": 0, "magnetic_order": "none"}, "run_times": {"this_property": ["Our DFT code, r²SCAN single point with Bader charges (48 atoms, 64 k-points): 47 s on 16 vCPUs (AMD EPYC)."]}}